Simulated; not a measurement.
{"property": "segregation of a dopant, solute or vacancy to a planar fault", "host": "Al", "host_structure": "fcc", "fault": "intrinsic stacking fault on (1 1 1)", "guest": "Y on a site of Al", "series": ["Guests on sites of Al at the intrinsic stacking fault on (1 1 1) in fcc Al"], "definition": "A segregation energy is that of the cell with the guest at a site, less that with it at the reference, 12.7 Å from the fault's middle. A negative one means that the fault binds the guest.", "method": "r²SCAN in VASP 6.6.1, with plane waves and PAW, in a fixed periodic cell of 132 sites, in which the faults lie 25 Å apart and the guest 9.8 Å from its images. The learned potential PET-MAD, which knows no charge, relaxed 15 starts, with the guest or its neighbours pushed off each site. r²SCAN relaxed every atom, from each ideal site, with no shake to break a start's symmetry. It took the PAW files Al and Y_sv, and our own optimiser moved the atoms. Any Bader charges are critic2's, on VASP's grid, and any moments are within the PAW spheres. The plane waves had a cutoff of 350 eV, with Gaussian smearing of 0.2 eV, and energies are taken to zero width. It was relaxed on 4×4×1 k-points, and its energy is on 10×10×3. Each final structure was run with and without spin, on the coarser mesh, and the lower state kept. PBEsol and RPBE repeated the main sites as single points on r²SCAN's structures, at 350 and 350 eV. The structures were scaled by 1.007 for PBEsol and 1.018 for RPBE, which brings the pure host to that functional's own volume. There is no spin–orbit coupling, and no vibration or temperature. Neighbours are listed out to 3.44 Å, or to 1.22 times the nearest one's distance if that is more. The clean fault's and the perfect crystal's values are from smaller cells, with their own meshes and cutoffs.", "known_errors": "No segregation energy has been checked directly. The changes that they imply in an intrinsic fault's energy missed their check against four measured alloys of Cu and Ag, with 5 to 10% of solute: all fell, as measured, but the median error was 75% (8 mJ/m²), and the three of Cu fell too far. Wider or longer cells, or denser k-meshes, moved the energies of ten substitutional solutes in nonmagnetic elemental metals by 0.005 eV (5%) on average, and at most by 0.02. Larger cells weren't tried in compounds. A search with three times the starts and no symmetry changed one of 13 cases drawn at random, none of them an interstitial, by over 0.01 eV. That was Ni in TiN, by 0.06, which can leave its site in several directions. A metal's expansion is an estimate, corrected by the finer mesh's stress and a guessed stiffness, and can differ by 0.05 Å from its relaxed structure's. Any checks and tests that are quoted were made in another program, our DFT code, on like cells. On six nonmagnetic solutes in metals, the two programs' segregation energies differed on average by 0.005 eV (6%) in r²SCAN, and 0.006 (9%) in PBEsol and RPBE.", "segregation_energy_on_the_site_nearest_the_fault's_middle_eV": {"r2SCAN": -0.31, "PBEsol": -0.252, "RPBE": -0.249}, "agreement": "The methods agree on the sign. They span 0.061, or 23% of their mean size.", "sites": [{"height_ang": -1.17, "segregation_energy_eV": {"r2SCAN": -0.31, "PBEsol": -0.252, "RPBE": -0.249}, "r2SCAN": {"without_the_guest": {"stacking": "hexagonal", "neighbours_ang": "6 Al at 2.821, 3 Al at 2.832, 3 Al at 2.846"}, "neighbours_ang": "3 Al at 2.915, 6 Al at 2.933, 3 Al at 2.988", "move_off_the_site_ang": 0.1, "bader_charge_e": 1.2, "segregation_on_the_coarser_mesh_eV": -0.288}}, {"height_ang": -3.48, "segregation_energy_eV": {"r2SCAN": -0.206, "PBEsol": -0.144, "RPBE": -0.135}, "r2SCAN": {"without_the_guest": {"stacking": "cubic", "neighbours_ang": "3 Al at 2.816, 6 Al at 2.821, 3 Al at 2.832"}, "neighbours_ang": "3 Al at 2.909, 6 Al at 2.927, 3 Al at 2.971", "move_off_the_site_ang": 0.1, "bader_charge_e": 1.2, "segregation_on_the_coarser_mesh_eV": -0.184}}, {"height_ang": -5.78, "segregation_energy_eV": {"r2SCAN": 0.043}, "r2SCAN": {"without_the_guest": {"stacking": "cubic", "neighbours_ang": "3 Al at 2.816, 9 Al at 2.821"}, "neighbours_ang": "6 Al at 2.922, 6 Al at 2.936", "move_off_the_site_ang": 0.0, "bader_charge_e": 1.2, "segregation_on_the_coarser_mesh_eV": 0.041}}, {"height_ang": -10.39, "segregation_energy_eV": {"r2SCAN": -0.014}, "r2SCAN": {"without_the_guest": {"stacking": "cubic", "neighbours_ang": "12 Al at 2.822"}, "neighbours_ang": "6 Al at 2.920, 6 Al at 2.935", "move_off_the_site_ang": 0.01, "bader_charge_e": 1.1, "segregation_on_the_coarser_mesh_eV": 0.0}}, {"height_ang": -12.69, "role": "the reference", "stands_at_eV": 0.0, "r2SCAN": {"without_the_guest": {"stacking": "cubic", "neighbours_ang": "12 Al at 2.822"}, "neighbours_ang": "6 Al at 2.920, 6 Al at 2.937", "move_off_the_site_ang": 0.0, "bader_charge_e": 1.2}}], "change_in_the_fault's_energy_for_each_percent_of_those_sites_mJ_per_m2": {"about": "It's an estimate for dilute guests spread at random, with no segregation. One part sums the energies on the 6 atomic planes of Al nearest the fault, and is uncertain by about 2.0, from the reference alone. The other is from the clean fault's energies in our DFT code under biaxial strains of ±2%, as each per cent changes the lattice by +0.38%, taken as alike along all axes.", "r2SCAN": -22.1, "its_parts": {"from_the_sites": -22.0, "from_the_lattice": -0.1}}, "relaxation_volume_at_the_reference_from_the_cell's_pressure_r2SCAN_ang3": 18.1, "clean_fault_r2SCAN": {"energy_mJ_per_m2": 161, "expansion_along_the_normal_ang": 0.05, "volume_for_each_site_ang3": 15.9}, "perfect_crystal_r2SCAN": {"space_group": "Fm-3m (225)", "unstrained_cell_to_which_the_indices_refer": {"a_ang": 3.989, "b_ang": 3.989, "c_ang": 3.989, "alpha": 90.0, "beta": 90.0, "gamma": 90.0}, "bulk_modulus_at_fixed_shape_and_sites_GPa": 93}, "structures_r2SCAN": {"about": "The atoms are those nearest the guest, in Å from it, with z along the fault's normal.", "cell_ang": [[8.462, -4.885, 0.0], [0.0, 9.771, 0.0], [0.0, 0.0, 25.387]], "at_a_height_of_-1.17_ang": ["Y 0.000 0.000 0.000", "Al 1.499 0.865 2.346", "Al 0.000 -1.731 2.346", "Al -1.499 0.865 2.346", "Al 1.501 2.518 -0.103", "Al 2.931 0.041 -0.103", "Al -1.430 -2.558 -0.103", "Al 1.430 -2.558 -0.103", "Al -2.931 0.041 -0.103", "Al -1.501 2.518 -0.103", "Al 1.445 0.834 -2.480", "Al 0.000 -1.668 -2.480", "Al -1.445 0.834 -2.480", "Al -2.793 -1.613 2.216", "Al 2.793 -1.613 2.216", "Al 0.000 3.226 2.216", "Al -2.809 -1.622 -2.414", "Al 2.809 -1.622 -2.414", "Al 0.000 3.243 -2.414", "Al 0.000 0.000 4.605", "Al -4.198 -2.424 -0.112", "Al 0.000 4.847 -0.112", "Al 4.198 -2.424 -0.112", "Al 1.407 -4.115 2.255", "Al -2.861 3.276 2.255", "Al 1.412 -4.090 -2.451", "Al -2.836 3.268 -2.451", "Al -1.419 -0.819 -4.743", "Al 0.000 1.638 -4.743", "Al 1.419 -0.819 -4.743"], "at_the_reference": ["Y 0.000 0.000 0.000", "Al 1.460 2.529 0.000", "Al 2.920 0.000 0.000", "Al -1.460 -2.529 0.000", "Al 1.460 -2.529 0.000", "Al -2.920 0.000 0.000", "Al -1.460 2.529 0.000", "Al 1.462 0.844 -2.403", "Al -1.462 -0.844 2.403", "Al 1.462 -0.844 2.403", "Al 0.000 -1.688 -2.403", "Al 0.000 1.688 2.403", "Al -1.462 0.844 -2.403", "Al 2.813 1.624 2.319", "Al -2.813 -1.624 -2.319", "Al 0.000 -3.248 2.319", "Al 2.813 -1.624 -2.319", "Al -2.813 1.624 2.319", "Al 0.000 3.248 -2.319", "Al -4.231 -2.443 0.000", "Al 0.000 -4.885 0.000", "Al -4.231 2.443 0.000", "Al 2.834 -3.270 2.340", "Al 1.415 -4.089 -2.340", "Al -1.415 4.089 2.340", "Al -2.834 3.270 -2.340", "Al 1.424 0.822 4.657", "Al -1.424 -0.822 -4.657", "Al 0.000 -1.644 4.657", "Al 1.424 -0.822 -4.657"]}, "run_times": ["r²SCAN relaxation of the perfect crystal, in VASP (1 atoms): 258 s on 16 vCPUs (AMD EPYC).", "r²SCAN relaxation of a fault, with single points of it and of the perfect crystal, in VASP (11 atoms): 968 s on 32 vCPUs (AMD EPYC).", "a search of a guest's sites and forms on the learned potential PET-MAD (132 atoms): 47 s on 16 vCPUs (AMD EPYC).", "r²SCAN runs of the wide cell without a guest, in VASP, 2 runs (132 atoms): 2,621 to 4,060 s each on 32 vCPUs (AMD EPYC, Intel Xeon).", "r²SCAN relaxation and single point of a guest at one site, in VASP, 5 runs (132 atoms): 4,403 to 8,512 s each on 32 vCPUs (AMD EPYC).", "PBEsol search for the perfect crystal's volume, in VASP (1 atoms): 50 s on 16 vCPUs (AMD EPYC).", "PBEsol single points on r²SCAN's structures, in VASP, 3 runs (132 atoms): 1,809 to 2,784 s each on 32 vCPUs (AMD EPYC).", "RPBE search for the perfect crystal's volume, in VASP (1 atoms): 55 s on 16 vCPUs (AMD EPYC).", "RPBE single points on r²SCAN's structures, in VASP, 3 runs (132 atoms): 2,261 to 5,057 s each on 32 vCPUs (AMD EPYC)."]}